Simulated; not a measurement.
{"formula": "Na6CoBr6Cl2", "space_group": "R-3m", "property": "Bader charges", "method": {"name": "r²SCAN+U+rVV10 (U = 2.3 eV on Co), with Bader's analysis of the density", "program": "our DFT code", "known_error": "In our tests on over 100 crystals, our DFT code's and VASP's mean charges of an element differed by 0.01 e in the median, and by about 0.3 e at most, in perchlorates, where our DFT code's match a calculation with all the electrons."}, "notes": ["A Bader charge is not an oxidation state: in a salt it's usually smaller, and in an alloy it also counts how the atoms share the space.", "Our own script averages the atoms' charges, and gives any maximum of the density on a bond between two like atoms of a non-metal or metalloid to those atoms.", "The remaining notes are on the crystal's structure and ground state.", "In our tests on five chlorides and bromides, the gap in r²SCAN with a U was up to 1.5 eV too narrow.", "r²SCAN+U+rVV10 can choose the wrong magnetic order, or give one to a crystal that really has none.", "With a U, an order of the d orbitals can distort a crystal far more than it really does."], "values": {"mean_charges_e": {"Na": 0.87, "Co": 1.16, "Br": -0.77, "Cl": -0.89}, "mean_basin_volumes_Å3": {"Na": 9.3, "Co": 11.9, "Br": 39.1, "Cl": 36.1}}, "structure": {"cell": {"a": 8.14, "c": 19.834}, "sites": [["Na", "9d", 0.5, 0, 0.5], ["Na", "9e", 0.5, 0, 0], ["Co", "3a", 0, 0, 0], ["Br", "18h", 0.1535, 0.8465, 0.0765], ["Cl", "6c", 0, 0, 0.2499]], "relaxed_in": "r²SCAN+U+rVV10 (U = 2.3 eV on Co)", "starting_structure": "a calculated one, made by putting other elements into a structure from the Materials Project or the Crystallography Open Database and relaxing it with the learned potential PET-OMat"}, "ground_state": {"method": "r²SCAN+U+rVV10", "program": "our DFT code", "energy_above_hull_meV_per_atom": 18, "magnetic_order": "antiferromagnetic"}, "notes_on_the_results": {"notes": ["The remaining notes are on the crystal's structure and ground state.", "The crystal's structure is within 0.1 Å of space group Fm-3m.", "The crystal's relaxation began in space group Fm-3m with 15 atoms in the primitive cell, and didn't keep that symmetry.", "The spins lie 8.1 Å or more apart and hardly couple, so they would be paramagnetic at all but the lowest temperatures."]}, "run_times": {"this_property": ["Our DFT code, r²SCAN+U+rVV10 single point with Bader charges (30 atoms, 64 k-points, spin-polarised): 93 s on 16 vCPUs (Intel Xeon)."]}}